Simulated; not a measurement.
{"formula": "NbIr", "space_group": "P4/mmm", "property": "relaxed structure and ground state", "method": {"name": "rVV10", "program": "VASP 6.6.1", "in_general": "The crystal is relaxed with density functional theory in VASP, a plane-wave PAW code, using rVV10, a nonlocal van der Waals functional, with spin. DFT starts from a learned potential's guess (PET-MAD or PET-OMat) where that lies near the starting structure, and from the starting structure too where the guess goes far. A few collinear magnetic orders are tried wherever a moment survives, and the relaxation keeps the starting symmetry unless such an order lowers it. All this is at 0 K, for perfectly ordered crystals, without zero-point energy, spin–orbit coupling or a Hubbard U. VASP gives the energies, forces and stresses, and our own optimiser moves the atoms and the cell, with the stress corrected for the finite cutoff."}, "structure": {"cell": {"a": 2.902, "c": 3.919}, "sites": [["Nb", "1a", 0, 0, 0], ["Ir", "1d", 0.5, 0.5, 0.5]], "relaxed_in": "rVV10", "starting_structure": "a measured one from the Crystallography Open Database", "before_relaxation": {"space_group": "P4/mmm", "cell": {"a": 2.848, "c": 3.863}, "sites": [["Nb", "1a", 0, 0, 0], ["Ir", "1d", 0.5, 0.5, 0.5]]}}, "values": {"volume_Å3_per_atom": 16.51, "density_g_per_cm3": 14.34, "formation_energy_eV_per_atom": -0.533, "band_gap_eV": 0.0, "magnetic_order": "none"}, "measured": ["Measured at an unlisted temperature: a = 2.848 Å and c = 3.863 Å (Giessen and Grant, Acta Crystallographica, 1964; COD 2310164). The relaxed volume is 5.3% larger."], "notes_on_the_results": {"notes": ["Relaxed NbIr: space group P4/mmm, 2 atoms in the primitive cell, 16.51 Å³ per atom, 14.34 g/cm³", "Neighbours: Nb has 8 Ir at 2.84 Å and 4 Nb at 2.90 Å [cuboctahedron]. Ir has 8 Nb at 2.84 Å and 4 Ir at 2.90 Å [cuboctahedron].", "Formation energy: −0.533 eV per atom, from bcc Nb (space group Im-3m) and fcc Ir (space group Fm-3m).", "Magnetism: no moments. No lower state came from starting with parallel or opposed spins.", "Band gap (rVV10): none, so it is a metal. The density of states at the Fermi level, averaged over about 0.1 eV, is 0.84 per eV per atom."]}, "run_times": {"this_calculation": ["VASP, rVV10 single point, 10 runs (light settings): from 12 s (2 atoms, 150 k-points, spin-polarised) to 84 s (4 atoms, 600 k-points, spin-polarised) on 16 vCPUs, summing to 5.6 min.", "The learned potential PET-OMat, finite-difference Hessian to precondition DFT's relaxation, 2 runs (2 atoms): 12 to 14 s each on 4 vCPUs (Intel Xeon).", "VASP, rVV10 relaxation, 2 runs (2 atoms, 4 steps): 66 s (1,372 k-points) and 97 s (3,240 k-points) on 16 vCPUs (Intel Xeon).", "VASP, rVV10 single point with band energies (2 atoms, 1,280 k-points, bands at 298 k-points): 32 s on 16 vCPUs (AMD EPYC).", "Together these used 2.4 vCPU-hours."]}}